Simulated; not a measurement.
{"formula": "K2PtBr4", "space_group": "P4/mmm", "property": "electronic permittivity and Born charges", "method": {"name": "HSE06 perturbation theory, with the ions held, on the structure from r²SCAN+rVV10", "program": "dft", "known_error": "In our tests of HSE06 on 19 crystals without moments, the electronic permittivity was typically 2% from the measured one, and at worst 35% too low."}, "notes": ["The indices and the reflectance, at normal incidence, hold well below the gap and above the vibrations, and the polarisability is by Clausius and Mossotti's relation. A single permittivity is a mean over directions, and the single index and the reflectance follow from the mean electronic permittivity. The principal indices are listed lowest first, and the birefringence is their spread.", "Tensors have x along a and y in the plane of a and b, and a Born tensor is that of the atom at its site's listed position, with a row for each direction of the field.", "The structure's stability wasn't tested in HSE06.", "The values leave out spin–orbit coupling.", "The remaining notes are on the crystal's structure and ground state.", "In our tests on compounds of Rh, Ir, Pd, Pt or Au with oxygen or a halogen, the gap in r²SCAN+rVV10 was typically 30 to 50% narrower than HSE06's, which may itself be too wide.", "With spin–orbit coupling a gap in r²SCAN+rVV10 is usually too narrow, so it needn't be nearer the real one than the gap without."], "values": {"electronic_permittivity": 2.95, "refractive_index": 1.72, "principal_refractive_indices": [1.594, 1.778, 1.778], "birefringence": 0.183, "reflectance_below_the_gap": 0.07, "electronic_polarisability_Å3_per_formula_unit": 21.4, "electronic_permittivity_tensor": [[3.16, 0, 0], [0, 3.16, 0], [0, 0, 2.54]], "born_charges_e": [{"site": "K", "mean": 1.18, "tensor": [[0.67, 0, 0], [0, 1.6, 0], [0, 0, 1.27]]}, {"site": "Pt", "mean": 0.53, "tensor": [[0.94, 0, 0], [0, 0.94, 0], [0, 0, -0.29]]}, {"site": "Br", "mean": -0.72, "tensor": [[-0.8, -0.35, 0], [-0.35, -0.8, 0], [0, 0, -0.56]]}]}, "structure": {"cell": {"a": 7.329, "c": 4.235}, "sites": [["K", "2e", 0, 0.5, 0.5], ["Pt", "1a", 0, 0, 0], ["Br", "4j", 0.2364, 0.2364, 0]], "relaxed_in": "r²SCAN+rVV10", "starting_structure": "a calculated one from the Materials Project"}, "ground_state": {"method": "r²SCAN+rVV10", "program": "dft", "energy_above_hull_meV_per_atom": 36, "magnetic_order": "none"}, "run_times": {"this_property": ["HSE06 single point (7 atoms, 24 k-points): 8 s on 16 vCPUs (AMD EPYC).", "HSE06 DFPT permittivity and Born charges with their ground state (7 atoms, 24 k-points, further k-points of its own for the field's response): 27 s on 16 vCPUs (AMD EPYC).", "Together these used 9.3 vCPU-minutes."]}}